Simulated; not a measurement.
{"step": "SiH3CH3* → CH3* + SiH3*", "covered_by": "Co*, 6 in the cell, or 5.4 a nm²", "face": "CoSi₂(111)", "about": "Part of a network of reactions for the thermal atomic layer deposition of CoSi2 on itself. The slab was cut from the crystal at rev-vdW-DF2's lattice (a = 5.349 Å), and is 10.7 Å thick, with its lowest 50% of atoms held and Si outermost. In rev-vdW-DF2 it had the lowest surface energy of 18 endings of 9 low-index faces that aren't polar, each in its smallest cell, at chemical potentials midway between those of the film's equilibria with its two neighbouring solids. In rev-vdW-DF2's tests of this slab with Cl, CO and an adatom, a finer k-mesh than the energies' moved an energy of adsorption by up to 0.02 eV (1.6%), a wider cell (where the site was the same) by 0.01 eV (1.2%), and more held layers by 0.09 eV (7.5%), where the percentages are of those energies' mean size.", "method": "Plane-wave PAW DFT in our DFT code. rev-vdW-DF2 made the structures and vibrations, from starts that learned potentials proposed, and r²SCAN+rVV10, optB88-vdW and RPBE are single points on those structures. optB88-vdW is close kin to rev-vdW-DF2, so their agreement shows little. RPBE has no dispersion, so it binds large fragments too weakly, to the slab and to each other. A star marks what is adsorbed. Energies are electronic, with no zero-point energy unless they say so. PET-MAD ran with D3 dispersion. The slab is Co36Si72, with its lowest 54 atoms held, in a cell of 1.12 nm² by 27.5 Å, with a dipole correction. Its k-mesh is 2×2 shifted for structures and 3×3 shifted for energies, which are extrapolated from a Gaussian smearing of 0.2 eV. Each energy had a search for lower electronic states. rev-vdW-DF2's also tested for a magnet, and the other methods have spin only where it found one. But r²SCAN+rVV10, which favours magnets, was tried with spin on this layer in any case. In a bond or a structure the slab's atoms are marked (s) and the layer's (l), and z is from the slab's highest atom under the layer alone. Atoms count as bonded within 1.22 times the sum of their covalent radii plus 0.1 Å, and hollows of different stacking aren't told apart. Wavenumbers are with the slab held still, so by the reduced mass the stretch of a bond to one of its atoms is too low, by up to about half where that atom is much the lighter. The layer is held still too, so the stretch of a heavy atom's bond to one of its light atoms can be several times too low. The layer serves as the surface. Its atoms stay near their places in the lowest arrangement found in which all touch the slab, and none of the slab's moves by over about 1.8 Å. Each energy is taken against that layer alone. Whatever the equation names is added to the whole layer. Whether such a layer would form, or last at a process's temperature, isn't tested here. Each reactant and product is at its lowest found, in a cell of its own with the whole layer.", "the_layer_alone_in_rev-vdW-DF2": {"copies_by_their_bonds": {"Co to 3 Co and 4 Si": 6}}, "search": "The learned potential PET-MAD began 36 scans and 80 guesses with the bonds half made, and refined the lowest. DFT tried 1 of its lowest paths, and a lower one may exist. Moves between sites are taken to be faster than the step.", "known_errors": ["Against 15 barriers of small molecules on Ru, Rh, Ir and NiAl, derived from measurements (three are those of functionals that match molecular beams, one of them RPBE), the mean absolute error was 0.41 eV (46% of the mean size) in rev-vdW-DF2, 0.50 (55%) in r²SCAN+rVV10, 0.35 (39%) in optB88-vdW and 0.16 (18%) in RPBE. On average rev-vdW-DF2 put the 7 from the gas 0.56 eV (77%) too low, the 5 splittings on the surface 0.29 eV (31%) too low and the 3 recombinations 0.28 eV (22%) too high. In rev-vdW-DF2, 29 differences between them of over 0.2 eV (0.87 on average) were 58% off, and 86% had the right sign. So rev-vdW-DF2 missed our pass mark (0.2 eV and 25%, with differences under 50% off and 85% right in sign). RPBE met it. Trends between faces are barely tested. No measured case had a halogen, a precursor or a large ligand, or was on Mo or a silicide.", "That check is of clean faces. Among spectators only two values were checked, water's binding among O on Ru and CO's barrier to burning among O on Rh (with 0.44 of a layer, against the measured 0.5), and the mean absolute error was 0.18 eV (20% of the mean size) in rev-vdW-DF2, 0.33 (37%) in r²SCAN+rVV10, 0.18 (21%) in optB88-vdW and 0.27 (30%) in RPBE. These are too few for a pass.", "A lower arrangement may exist. A fragment that is no step's reactant has seldom had such a start.", "Of 161 random states and tops on covered faces, a search twice as long from another seed found one lower by over 0.1 eV for 29 (18%), by 1.12 eV at most, and only a higher one for 25. It found one for 1 of the 2 that had none.", "In 14 random cases with no spin in the narrower cells, VASP's r²SCAN+rVV10 gave the saddles' heights over their two ends within 0.008 eV of this program's on average (1.0% of their mean size), and 0.04 eV at worst."], "outcome": "On the lowest proposed path DFT couldn't converge this step's saddle, so the barrier is only an estimate, which may be too high or too low. The top is no stationary point: DFT relaxed it with its reacting coordinates held where PET-MAD's path was highest, and with springs on any other bond within the adsorbate that was about to part. ", "top_above_the_reactants_eV": {"clean": {"rev-vdW-DF2": 1.71, "r²SCAN+rVV10": 1.65, "optB88-vdW": 1.8, "RPBE": 1.96}}, "top_above_the_free_molecule_eV": {"clean": {"rev-vdW-DF2": 1.43, "r²SCAN+rVV10": 1.37, "optB88-vdW": 1.46, "RPBE": 2.1}}, "top_above_the_products_eV": {"clean": {"rev-vdW-DF2": 2.44, "r²SCAN+rVV10": 2.64, "optB88-vdW": 2.41, "RPBE": 2.41}}, "reaction_energy_eV": {"covered": {"rev-vdW-DF2": -0.55, "r²SCAN+rVV10": -0.73, "optB88-vdW": -0.32, "RPBE": -0.38, "range": "0.41 eV, 83% of their mean size (0.41 eV without RPBE)", "signs": "agree"}, "clean": {"rev-vdW-DF2": -0.74, "r²SCAN+rVV10": -0.99, "optB88-vdW": -0.61, "RPBE": -0.44}}, "in_rev-vdW-DF2": {"apart": {"SiH3CH3*": "Si to 2 Co and 1 Si; H to 1 Co (×2)", "CH3*": "C to 1 Co and 1 Si", "SiH3*": "Si to 4 Co and 3 Si; H to 1 Co (×3)"}, "at_the_top": {"bonds_to_the_slab_Å": {"C1–Co(l)": [2.05], "Si5–Co(l)": [2.24, 2.43, 2.48], "Si5–Co(s)": [2.69], "Si5–Si(s)": [2.79, 2.92], "H6–Co(l)": [1.55], "H8–Co(l)": [1.59]}, "own_bonds_Å": {"C1–H2": 1.1, "C1–H3": 1.1, "C1–H4": 1.1, "C1–Si5": 2.38, "Si5–H6": 1.77, "Si5–H7": 1.5, "Si5–H8": 1.71}, "bader_charge_e": -0.09, "bader_charges_e": {"C1": -0.33, "H2": 0.01, "H3": 0.0, "H4": 0.02, "Si5": 1.75, "H6": -0.44, "H7": -0.6, "H8": -0.5}, "work_function_eV": {"the_layer_alone": 4.79, "with_it": 4.79}, "wavenumbers_cm-1": "45 132 148 179 197 298 385 423 500 566 662 794 816 957 1090 1239 1353 1430 1617 1767 2076 2900 2953 2996"}}, "notes": ["SiH3CH3* is bound differently on the clean face (no bond to the slab), so the two faces' values are of unlike states.", "The two faces' tops are bound in unlike ways, so their difference includes a change of path."], "doubts": ["Some of these results are doubtful; see the notes after them."], "notes_on_the_results": {"doubts": ["SiH3CH3* has a moment in r²SCAN+rVV10 that differs from rev-vdW-DF2's by over 2 μB, so that energy may include the slab's own magnetism.", "In rev-vdW-DF2 4 of 5 starts of SiH3CH3* didn't stay as they were. The lowest of those became SiH2CH3* + H*, 0.57 eV below the given state, which may be short-lived.", "On PET-MAD 26 of 40 starts of SiH3CH3* broke up, so it may split as it lands. Its state is only the lowest that stayed whole.", "CH3* has a moment in r²SCAN+rVV10 that differs from rev-vdW-DF2's by over 2 μB, so that energy may include the slab's own magnetism.", "CH3* had the program's warning on its electronic state: lower energy magnetic state.", "SiH3* has a moment in r²SCAN+rVV10 that differs from rev-vdW-DF2's by over 2 μB, so that energy may include the slab's own magnetism.", "The top has a moment in r²SCAN+rVV10 that differs from rev-vdW-DF2's by over 2 μB, so that energy may include the slab's own magnetism.", "The layer alone has a moment in r²SCAN+rVV10 that differs from rev-vdW-DF2's by over 2 μB, so that energy may include the slab's own magnetism."]}, "run_times": ["a search for a fragment's layers with the learned potential PET-MAD (134 atoms): 1,951 s on 16 vCPUs (AMD EPYC).", "anneals by molecular dynamics, and relaxations with a learned potential, and not DFT (114 atoms): 98 s on one shared H100.", "relaxations with a learned potential, and not DFT (114 atoms): 1 s on one shared H100.", "rev-vdW-DF2 relaxation of a slab in our DFT code, 5 runs (114 atoms): 93 to 277 s each on 16 vCPUs (AMD EPYC, Intel Xeon).", "rev-vdW-DF2 single point on a slab in our DFT code, with a search for lower electronic states, 3 runs (114 to 122 atoms): 68 to 420 s each on 16 vCPUs (AMD EPYC, Intel Xeon).", "a search for a fragment's poses with the learned potential PET-MAD (122 atoms): 743 s on 16 vCPUs (Intel Xeon).", "a search for a step's saddles with the learned potential PET-MAD (122 atoms): 6,044 s on 16 vCPUs (Intel Xeon).", "rev-vdW-DF2 search for a saddle and its ends in our DFT code, with the learned potential PET-MAD choosing the steps (122 atoms): 5,476 s on 16 vCPUs (Intel Xeon).", "r²SCAN+rVV10 single point on a slab in our DFT code, with a search for lower electronic states, 2 runs (114 to 122 atoms): 173 to 286 s each on 16 vCPUs (AMD EPYC, Intel Xeon).", "optB88-vdW single point on a slab in our DFT code, with a search for lower electronic states, 2 runs (114 to 122 atoms): 67 to 205 s each on 16 vCPUs (AMD EPYC, Intel Xeon).", "RPBE single point on a slab in our DFT code, with a search for lower electronic states, 2 runs (114 to 122 atoms): 46 to 55 s each on 16 vCPUs (AMD EPYC).", "r²SCAN+rVV10 single point on a slab in our DFT code, with a search for lower electronic states, 2 runs (114 to 122 atoms): 396 to 503 s each on 32 vCPUs (AMD EPYC, Intel Xeon).", "rev-vdW-DF2 force constants of an adsorbate by finite differences in our DFT code, 2 runs (122 atoms): 352 to 1,343 s each on 16 vCPUs (AMD EPYC, Intel Xeon)."]}